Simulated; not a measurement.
{"formula": "Ta7Mo", "space_group": "C2/m", "property": "electric field gradients and quadrupole couplings", "method": {"name": "r²SCAN", "program": "dft", "known_error": "In our tests on 74 crystals, 83 quadrupole couplings of various elements lay typically 10% from the measured ones, and within 25% four times in five, though small ones can be far off."}, "notes": ["The gradients are for atoms at rest. Vzz is the tensor's principal value of largest size. A coupling is the size of eQVzz/h, for the isotope's tabulated quadrupole moment Q (Stone, IAEA, INDC(NDS)-0833, 2021). A site's number counts its element's sites in the structure's order.", "Spin–orbit coupling is left out, which can move the gradients at and beside Ta. In our tests it moved some heavy elements' by next to nothing, and Bi's in Bi₂Se₃ by over half."], "caution": "Some of these results are doubtful; see the notes after them.", "structure": {"cell": {"a": 9.842, "b": 4.641, "c": 6.579, "beta": 109.48}, "sites": [["Ta", "2a", 0, 0, 0], ["Ta", "4i", 0.2402, 0, 0.3739], ["Ta", "4i", 0.2457, 0, 0.8694], ["Ta", "4i", 0.4983, 0, 0.256], ["Mo", "2c", 0, 0, 0.5]], "relaxed_in": "r²SCAN", "starting_structure": "a calculated one from the Alexandria database"}, "values": {"sites": {"Ta1": {"Vzz_1e21_V_per_m2": -1.85, "asymmetry": 0.35, "isotope": "181Ta", "quadrupole_coupling_size_MHz": 142, "highest_NQR_line_MHz": 30.0}, "Ta2": {"Vzz_1e21_V_per_m2": 1.43, "asymmetry": 0.5, "isotope": "181Ta", "quadrupole_coupling_size_MHz": 110, "highest_NQR_line_MHz": 22.9}, "Ta3": {"Vzz_1e21_V_per_m2": -1.03, "asymmetry": 0.7, "isotope": "181Ta", "quadrupole_coupling_size_MHz": 79.2, "highest_NQR_line_MHz": 16.1}, "Ta4": {"Vzz_1e21_V_per_m2": 4.62, "asymmetry": 0.79, "isotope": "181Ta", "quadrupole_coupling_size_MHz": 354, "highest_NQR_line_MHz": 70.8}, "Mo": {"Vzz_1e21_V_per_m2": -2.23, "asymmetry": 0.61, "Vzz_axis": "at 59° to its shortest bond (to Ta)", "isotope": "95Mo", "quadrupole_coupling_size_MHz": 1.19, "highest_NQR_line_MHz": 0.335}}}, "ground_state": {"method": "r²SCAN", "program": "dft", "energy_above_hull_meV_per_atom": 16, "magnetic_order": "none"}, "notes_on_the_results": {"notes": ["By Löwdin's projections, Mo's d orbitals hold 5.42 electrons, and dxy + dx²−y² − (dxz + dyz)/2 − dz² is +0.01, with z along the axis of Vzz. These counts move charge from anions to cations, so they compare only between sites with like neighbours, and to about 0.03 electron. A positive imbalance makes Vzz more positive, but uneven p orbitals, which aren't counted, often outweigh it.", "At Ta1, Ta2, Ta3 and Ta4, a coarser mesh of k-points may change the gradient by up to a quarter, or by 0.04 × 10²¹ V/m² where it is small."]}, "run_times": {"this_property": ["r²SCAN single point with electric field gradients, 2 runs (8 atoms): 11 s (1,470 k-points) and 24 s (3,200 k-points) on 16 vCPUs (AMD EPYC).", "r²SCAN single point (8 atoms, 672 k-points): 8 s on 16 vCPUs (AMD EPYC).", "Together these used 11 vCPU-minutes."]}}